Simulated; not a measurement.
{"formula": "ScCoIn", "space_group": "Pnma", "property": "magnetic moments under pressure", "method": {"name": "r²SCAN, from cells of slightly less and more volume with the shape and atoms relaxed, at 0 K", "program": "dft", "known_error": "In our tests of r²SCAN on three strongly magnetic metals, the net moment's fall with pressure was within 12% of the measured one in two of them, but three times too small in YFe₂, and in 29 crystals whose d ln m/d ln V was 1 or more, another meta-GGA found no magnetic order in half, and typically differed by a factor of two in the rest."}, "notes": ["The remaining notes are on the crystal's structure and ground state.", "r²SCAN puts the magnetic metals Cr, Fe and Co too low in energy beside many of their compounds, so one that has been made can seem unstable, most of all where that element is among its competing phases.", "r²SCAN can give a metal moments that are too large, or that the real one lacks, and can choose the wrong order."], "caution": "The crystal's structure or ground state is in some doubt; see the notes after the results.", "structure": {"cell": {"a": 6.958, "b": 3.58, "c": 8.797}, "sites": [["Sc", "4c", 0.0116, 0.25, 0.1792], ["Co", "4c", 0.2731, 0.25, 0.8359], ["In", "4c", 0.1662, 0.25, 0.552]], "relaxed_in": "r²SCAN", "starting_structure": "a guess, made by putting other elements into a known structure and scaling its cell"}, "values": {"log_moment_slope_with_log_volume": 1.62, "hydrostatic_bulk_modulus_GPa": 87.9}, "ground_state": {"method": "r²SCAN", "program": "dft", "energy_above_hull_meV_per_atom": 111, "magnetic_order": "antiferromagnetic"}, "notes_on_the_results": {"notes": ["With 2% less and more volume (steps of 0.02 in ln V), and the shape and atoms relaxed, in the same magnetic order, the pressure changes by +1.83 and −1.68 GPa, which is a bulk modulus of 87.9 GPa. Each 1% of volume changes a by 0.34%, b by 0.42% and c by 0.25%.", "The integral of the spin density's size, which is 0.65 μB per atom, changes by −3.34% when squeezed and by +3.14% when stretched, so d ln m/d ln V is 1.62.", "The remaining notes are on the crystal's structure and ground state.", "In its magnetic order, a distortion shifts atoms by up to 0.07 Å, which is averaged out in the structure that is given."]}, "run_times": {"this_property": ["r²SCAN relaxation in a fixed cell, 8 runs (24 atoms, 210 k-points, spin-polarised): from 2.0 min (1 step) to 4.9 min (4 steps) on 16 vCPUs (Intel Xeon), summing to 25 min."]}}